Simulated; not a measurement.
{"formula": "LaNi4Cu", "space_group": "Cmmm", "property": "electric field gradients and quadrupole couplings", "method": {"name": "r²SCAN", "program": "our DFT code", "known_error": "In our tests on 74 crystals, none a known magnet or with a U, 83 quadrupole couplings lay typically 10% from the measured ones, but small ones can be far off, and in four salts with nearly degenerate d orbitals Fe's Mössbauer splittings were mostly 1.6 to 3 times too large."}, "notes": ["The gradients are for atoms at rest. Vzz is the tensor's principal value of largest size. A coupling is the size of eQVzz/h, for the isotope's tabulated quadrupole moment Q (Stone, IAEA, INDC(NDS)-0833, 2021). A site's number counts its element's sites in the structure's order.", "The gradients are those of the magnetic state, whose order, uneven filling of the orbitals or slight distortion can give a site a gradient or an asymmetry that the structure's symmetry forbids. Where it makes a site's atoms differ, the largest is given. An NQR line leaves out the hyperfine field of that order, which would split it."], "caution": "Some of these results are doubtful; see the notes after them.", "structure": {"cell": {"a": 4.925, "b": 8.687, "c": 3.98}, "sites": [["La", "2a", 0, 0, 0], ["Ni", "4f", 0.25, 0.25, 0.5], ["Ni", "4i", 0, 0.3229, 0], ["Cu", "2c", 0.5, 0, 0.5]], "relaxed_in": "r²SCAN", "starting_structure": "a guess, made by putting other elements into another crystal's structure, and relaxing or resizing it with learned potentials"}, "values": {"sites": {"La": {"Vzz_1e21_V_per_m2": 6.96, "asymmetry": 0.12, "isotope": "139La", "quadrupole_coupling_size_MHz": 34.7, "highest_NQR_line_MHz": 7.42}, "Ni1": {"Vzz_1e21_V_per_m2": -2.55, "asymmetry": 0.41, "isotope": "61Ni", "quadrupole_coupling_size_MHz": 9.97, "highest_NQR_line_MHz": 5.12}, "Ni2": {"Vzz_1e21_V_per_m2": -1.44, "asymmetry": 0.14, "isotope": "61Ni", "quadrupole_coupling_size_MHz": 5.65, "highest_NQR_line_MHz": 2.83}, "Cu": {"Vzz_1e21_V_per_m2": -5.81, "asymmetry": 0.92, "Vzz_axis": "along b", "isotope": "63Cu", "quadrupole_coupling_size_MHz": 30.9, "highest_NQR_line_MHz": 17.5}}}, "ground_state": {"method": "r²SCAN", "program": "our DFT code", "energy_above_hull_meV_per_atom": 11, "magnetic_order": "ferromagnetic", "kind_of_order_is_decided_in_this_method": false}, "notes_on_the_results": {"notes": ["By Löwdin's projections, Cu's d orbitals hold 9.71 electrons, and dxy + dx²−y² − (dxz + dyz)/2 − dz² is +0.02, with z along the axis of Vzz. These counts move charge from anions to cations, so they compare only between sites with like neighbours, and to about 0.03 electron. A positive imbalance makes Vzz more positive, but uneven p orbitals, which aren't counted, often outweigh it.", "The gradient at Ni1 and Ni2 is less sure than the known error says. In our repeats of gradients over 0.3 × 10²¹ V/m² that passed our other checks, our DFT code's and VASP's sizes differed by over a quarter at 17 of 48 sites of Ni and 12 of 44 of Ir, against 4% of all others.", "At La, Ni1 and Ni2, a coarser mesh of k-points may change the gradient by up to a quarter, or by 0.04 × 10²¹ V/m² where it is small.", "Where the asymmetry is near 1, Vzz's sign and axis say little.", "The remaining notes are on the crystal's structure and ground state.", "Another structure of this formula, one from the Materials Project in space group P-6m2, lies 9 meV per atom below the crystal.", "The magnetic order is undecided, since the lowest states are too close to rank with confidence. DFT often gives a metal weak moments that the real one lacks, so this one's may not be real."]}, "run_times": {"this_property": ["Our DFT code, r²SCAN single point with electric field gradients, 2 runs (6 atoms, spin-polarised): 74 s (2,160 k-points) and 2.6 min (4,752 k-points) on 16 vCPUs (AMD EPYC).", "Our DFT code, r²SCAN single point (6 atoms, 1,100 k-points, spin-polarised): 2.9 min on 4 vCPUs (AMD EPYC).", "Together these used 73 vCPU-minutes."]}}